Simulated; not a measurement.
{"formula": "Tl4Ce3YS8", "space_group": "R-3m", "property": "magnetic ground state among collinear orders", "method": {"name": "r²SCAN+rVV10", "program": "dft", "known_error": "On compounds of Ce, Yb and the actinides in our tests, it told rightly whether a magnet has a net moment or is an antiferromagnet in 29 of 41, and gave moments to 30 of 43 that have no magnetic order. Its competing phases and elements may have used any of our builds. Put on one zero, their energies agreed within 0.13 meV per atom in nine of ten, but about one magnetic run in fifty ended in another state."}, "notes": ["The moments are spins alone, and a site's is that within a sphere whose radius is about 0.4 of its atom's shortest bond.", "The values with spin–orbit coupling rest on a further run, with no atom moved and the spins started along c. All the others leave it out. A small change in Ce's spin doesn't show that the coupling matters little.", "r²SCAN leaves the 4f electron of trivalent Ce at the Fermi level, which can make an insulator a metal. A partly filled 4f shell has several states in r²SCAN, and a calculation can end in one that is up to 0.1 eV per atom above the lowest.", "With spin–orbit coupling a gap in r²SCAN+rVV10 is usually too narrow, so it needn't be nearer the real one than the gap without.", "The moment on Ce is the spin alone, without the orbital moment, which opposes the spin and is usually larger."], "caution": "Some of these results are doubtful; see the notes after them.", "structure": {"cell": {"a": 8.291, "c": 22.204}, "sites": [["Tl", "3a", 0, 0, 0], ["Tl", "9e", 0.5, 0, 0], ["Ce", "9d", 0.5, 0, 0.5], ["Y", "3b", 0, 0, 0.5], ["S", "6c", 0, 0, 0.2359], ["S", "18h", 0.1622, 0.8378, 0.5679]], "relaxed_in": "r²SCAN+rVV10", "starting_structure": "a calculated one from the Alexandria database"}, "values": {"magnetic_order": "ferromagnetic", "kind_of_order_is_decided_in_this_method": false, "net_moment_μB_per_formula_unit": 3.0, "magnetisation_T": 0.079, "site_moments_μB": {"Ce": 0.99}, "with_spin_orbit": {"sizes_of_spin_moments_μB": {"Ce": 0.98}, "net_spin_moment_μB_per_formula_unit": 2.97}, "without_it_on_the_same_k_points": {"sizes_of_spin_moments_μB": {"Ce": 0.99}, "net_spin_moment_μB_per_formula_unit": 3.0}, "list_of_orders": [{"order": "spins opposed in none of the Ce–Ce pairs at 4.15 Å, none at 7.18 Å and all at 7.78 Å", "energy_meV_per_magnetic_atom": -0.6}, {"order": "parallel spins", "energy_meV_per_magnetic_atom": 0}, {"order": "spins opposed in 1/3 of the Ce–Ce pairs at 4.15 Å, 2/3 at 7.18 Å and 2/3 at 7.78 Å", "energy_meV_per_magnetic_atom": 0.0}, {"order": "spins opposed in 2/3 of the Ce–Ce pairs at 4.15 Å, 2/3 at 7.18 Å and 2/3 at 7.78 Å", "energy_meV_per_magnetic_atom": 0.3}]}, "ground_state": {"method": "r²SCAN+rVV10", "program": "dft", "energy_above_hull_meV_per_atom": 4}, "notes_on_the_results": {"notes": ["By their coarse meshes of k-points, the list's energies can be several meV off.", "The magnetic order is undecided, since the lowest states are too close to rank with confidence. One of them has opposed spins and no net moment, and the values are for another.", "No state is clearly lower than this one, of those found from seven collinear starts. The list's distances and energies, per Ce, are from rougher runs with fewer k-points, on the structure relaxed from parallel spins. With the full k-points, and relaxed only where that promised a gain, the best other state lies 0.1 meV per Ce lower. That is so slight that parallel spins are shown by convention. In the rougher runs, an opposed order at −0.6 meV per Ce has a gap in r²SCAN+rVV10 that is 0.05 eV wider than parallel spins'. The list leaves out further states, from +23 up.", "Beside the open 4f shell of trivalent Ce, the gap in r²SCAN+rVV10 usually opens at the 4f levels, and one of this size was typically a third of HSE06's in our tests."]}}